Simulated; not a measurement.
{"title": "On amorphous HfO₂ with 6.7 F per nm², one Hf atom takes 4 acac in exchange for the surface's halide", "sort": "ligand exchange", "process": "A model of a step in thermal atomic layer etching. Materials and reagents are varied systematically, so this pair needn't be a known or workable etch.", "surface": "amorphous HfO₂ with 6.7 F per nm². The reacting atom is one of the top Hf atoms, chosen for its bonds to F. As prepared it has 5 F and 1 O as neighbours, of which 1 F is terminal. But the starting surface here is a rebuilt form that a search found, 0.21 eV below the prepared one in r²SCAN+rVV10, in which the Hf atom has 5 F and 1 O as neighbours. An O and an F beside that atom have traded sites.", "notation": "Each energy is that of its equation's right side less the left, so it's negative where energy is released. What isn't in square brackets is a gas. acac is acetylacetonate.", "series": [{"series": "On fluorides and fluorinated surfaces, a metal atom takes 4 acac in exchange for the surface's halide", "what_changes": "the surface", "here": "amorphous HfO₂ with 6.7 F per nm²"}, {"series": "On surfaces of HfO₂ that end in a halide, a metal atom takes 4 acac in exchange for the surface's halide", "what_changes": "the face or the site", "here": "amorphous HfO₂ with 6.7 F per nm²"}, {"series": "On amorphous HfO₂ with 6.7 F per nm², one Hf atom takes 4 of an anionic ligand in exchange for the surface's halide", "what_changes": "the ligand", "here": "acac"}, {"series": "On amorphous HfO₂ with 6.7 F per nm², one Hf atom takes one acac after another", "what_changes": "their number", "here": 4}, {"series": "On fluorides and fluorinated surfaces, a metal atom takes as many acac as its valence", "what_changes": "the surface", "here": "amorphous HfO₂ with 6.7 F per nm²"}], "method": {"slab": "The slab was cut from a glass that the learned potential PET-MAD-S 1.6 quenched from the melt, and that r²SCAN+rVV10 relaxed to zero stress. Its lower part is held, and carries three split water molecules. That potential placed the water, and annealed the slab, and r²SCAN+rVV10 then chose among several forms. The top's F atoms took the places of the hydroxyls from four split water molecules. For this record DFT relaxed all but the 49 held atoms of the slab's 97 (Hf₂₈H₆O₅₅F₈), in a periodic cell of 11.05 by 10.82 Å at 92° (1.19 nm²) that is 32.5 Å high.", "dft": "Plane-wave PAW DFT in our DFT code, with a cutoff of 570 eV (around which the plane waves fade out), the Γ point alone, Gaussian smearing of 0.02 eV and a dipole correction. Each gas is one molecule in a box, at the same cutoff. Structures were converged on r²SCAN+rVV10's own forces, to 0.03 eV/Å unless a doubt says otherwise, by our optimiser, in which a learned potential only chooses the next point. Each energy is then a single point with a search for lower electronic states, magnetic ones included. The values in HSE06-D3(BJ), rev-vdW-DF2, RPBE and ωB97M-V are such single points on r²SCAN+rVV10's structures, and not those methods' own minima or saddles. RPBE has no dispersion term, so can put a state that dispersion binds, as it does a large adsorbed molecule, far too high.", "search": "Each changed surface was searched with the potential PET-MAD-S 1.6, learned from r²SCAN without spin, with D3(BJ) added, in 432 to 672 relaxations from random starts, short hot dynamics, ligands placed anew and hops of anions. Only forms in which every ligand is whole and bonded to the reacting atom, and no other metal atom has moved by over 1.6 Å, were counted. Those counts include a deeper search, from new starts and with more moves of anions, for the surface with 3 acac on its Hf atom and 3 F fewer, the surface with 4 acac on its Hf atom and 4 F fewer and the surface without its Hf atom and 4 F. The vacancy was also searched without the limit on moves, which gained 0.1 eV at most. More starts were then made from these states' forms and their relatives' (with other ligands, or more or fewer, on this slab or a like one), and most were first relaxed and ranked with a second learned potential. Such a start led DFT to the given form of [the starting surface] and [the surface with 3 acac on its Hf atom and 3 F fewer]. This record's counts and times leave out that ranking, and the starts that weren't kept. Molecules' shapes and spins were searched with the learned potential OrbMol-v2. DFT relaxed the lowest one or few of each, and its own lowest is given. A lower form may exist."}, "known_errors": ["This sort missed our check against the temperatures at which chlorosilanes and TiCl₄ begin to etch fluoride powders, which tests only an order. Over 17 cases, the energy of an atom's whole removal from one flat face in r²SCAN+rVV10 put 28 of 38 like pairs (74%) in the measured order, where the mark was 75% and chance gives 50%. Those cases rest on seven slabs, and no other ligand or sort of surface was tested.", "A search with twice the effort and another seed led DFT to a form of one of the changed surfaces over 0.1 eV lower in 11 of 46 repeated cases (by up to 1.33 eV). Those repeats were made without any deeper search. On halides, slabs with 1.5 to 2.1 times the atoms changed 12 cases' energies by 0.076 eV on average (2.1% of their mean size), and by at most 0.22. VASP, on the same structures and where it found the same total moments, changed 26 cases' energies by 0.035 eV on average (1.3% of their mean size), and by at most 0.18. A finer k-mesh changed 24 cases' energies by 0.007 eV on average (0.2% of their mean size), and by at most 0.08.", "With two or more ligands on the atom, one search alone can miss a far lower form. ", "Molecules and crystals passed our check of the changes between like cases, against measured or tabulated enthalpies, which include the vibrations that these energies lack. r²SCAN+rVV10's mean errors, with their shares of the enthalpies' mean size, were 0.17 eV (5%) for 19 sublimations of halides, 0.10 eV (9%) for 13 gaseous dimers and adducts, 0.31 eV (33%) for 9 gas reactions that each exchange two to four F for Cl (half of it from InF₃ alone) and 0.33 eV (35%) for 4 reactions that form gaseous acetylacetonates. In the first two groups its values mostly lie above the enthalpies. On r²SCAN+rVV10's structures the four shares were 4, 8, 50 and 52% in HSE06-D3(BJ); 11, 10, 39 and 46% in rev-vdW-DF2; 43, 42, 41 and 53% in RPBE; 4, 5, 35 and 24% in ωB97M-V.", "Energies are electronic ones, extrapolated to no smearing, with no zero-point, thermal or entropy terms and no spin–orbit coupling. They hold for this slab and coverage, and the slab's size wasn't varied for this case.", "These are differences between minima. No barrier was calculated, nor any decomposition of the ligands, and each gas is the one written molecule, though some would condense or form larger ones."], "doubts": ["This is one patch of 1.2 nm² of one glass, whose sites differ from each other and from other patches'.", "Some of these results are doubtful; see the notes after them."], "values": [{"quantity": "energy to take up the last ligand from its acid", "definition": "[the surface with 3 acac on its Hf atom and 3 F fewer] + Hacac → [the surface with 4 acac on its Hf atom and 4 F fewer] + HF", "eV": {"r²SCAN+rVV10": 0.75, "HSE06-D3(BJ)": 0.67, "rev-vdW-DF2": 0.88, "RPBE": 2.29, "ωB97M-V": 0.51}, "agreement": "The 4 methods with dispersion agree on the sign, and span 0.37 eV, or 49% of r²SCAN+rVV10's value. RPBE, without dispersion, has the same sign as r²SCAN+rVV10."}, {"quantity": "energy for the atom to leave with its ligands", "definition": "[the surface with 4 acac on its Hf atom and 4 F fewer] → [the surface without its Hf atom and 4 F] + Hf(acac)₄", "eV": {"r²SCAN+rVV10": 4.64, "HSE06-D3(BJ)": 4.85, "rev-vdW-DF2": 3.64, "RPBE": -0.81, "ωB97M-V": 5.09}, "agreement": "The 4 methods with dispersion agree on the sign, and span 1.45 eV, or 31% of r²SCAN+rVV10's value. RPBE, without dispersion, has the opposite sign to r²SCAN+rVV10."}, {"quantity": "energy for the atom to leave as its plain halide", "definition": "[the starting surface] → [the surface without its Hf atom and 4 F] + HfF₄", "eV": {"r²SCAN+rVV10": 4.53, "HSE06-D3(BJ)": 4.27, "rev-vdW-DF2": 3.63, "RPBE": 1.97, "ωB97M-V": 4.66}, "agreement": "The 4 methods with dispersion agree on the sign, and span 1.03 eV, or 23% of r²SCAN+rVV10's value. RPBE, without dispersion, has the same sign as r²SCAN+rVV10."}, {"quantity": "energy of the whole removal from this site", "definition": "[the starting surface] + 4 Hacac → [the surface without its Hf atom and 4 F] + Hf(acac)₄ + 4 HF", "eV": {"r²SCAN+rVV10": 4.48, "HSE06-D3(BJ)": 4.33, "rev-vdW-DF2": 3.98, "RPBE": 3.86, "ωB97M-V": 4.22}, "agreement": "The 4 methods with dispersion agree on the sign, and span 0.50 eV, or 11% of r²SCAN+rVV10's value. RPBE, without dispersion, has the same sign as r²SCAN+rVV10."}, {"quantity": "energy to take up the last ligand from another reagent", "definition": "[the surface with 3 acac on its Hf atom and 3 F fewer] + Sn(acac)₂ → [the surface with 4 acac on its Hf atom and 4 F fewer] + SnF(acac)", "eV": {"r²SCAN+rVV10": 0.52, "HSE06-D3(BJ)": 0.44, "rev-vdW-DF2": 0.61, "RPBE": 1.72, "ωB97M-V": 0.36}, "agreement": "The 4 methods with dispersion agree on the sign, and span 0.25 eV, or 48% of r²SCAN+rVV10's value. RPBE, without dispersion, has the same sign as r²SCAN+rVV10."}, {"quantity": "energy of the whole removal from this site by that reagent", "definition": "[the starting surface] + 4 Sn(acac)₂ → [the surface without its Hf atom and 4 F] + Hf(acac)₄ + 4 SnF(acac)", "eV": {"r²SCAN+rVV10": 3.57, "HSE06-D3(BJ)": 3.41, "rev-vdW-DF2": 2.94, "RPBE": 1.59, "ωB97M-V": 3.63}, "agreement": "The 4 methods with dispersion agree on the sign, and span 0.69 eV, or 19% of r²SCAN+rVV10's value. RPBE, without dispersion, has the same sign as r²SCAN+rVV10."}], "notes": ["With 3 acac, 1 of the surface's own O has changed site. That state's energy includes this, on which the methods can differ much.", "In the search for the surface with 4 acac on its Hf atom and 4 F fewer, the learned potential met a form 0.20 eV below its own lowest, in which a ligand was no longer bonded to the reacting atom, and which DFT didn't calculate. That form was passed over, so the state may be metastable.", "With 4 acac, 1 of the surface's own O has changed site. That state's energy includes this, on which the methods can differ much.", "Around the vacancy, 1 of the surface's own O has changed site. That state's energy includes this, on which the methods can differ much."], "states": {"about": "All of these are r²SCAN+rVV10's, unless a key names another method. An atom's number is its place in the cell, and a bonded neighbour is any atom within about 1.3 times the sum of the covalent radii. A slab's gap and edges are those of the whole thin slab at its k-points, surface states and underside included, so they aren't the material's own. Where a molecule has no bound empty level, its LUMO is a state of its box. The dipole is the whole cell's, and is positive where its positive end is on top. Numbers differ from state to state. Positions are those of the reacting atom, its ligands and their bonded neighbours, or of the atoms around a vacancy, with the vacuum along +z.", "each": [{"state": "the starting surface", "formula": "Hf₂₈H₆O₅₅F₈", "other_starts_relaxed_by_dft_lie_higher_by_eV": [0.21], "bonded_neighbours_Å": {"Hf55": "F97 1.88, F72 2.07, F94 2.12, F96 2.16, F95 2.20, O81 1.94"}, "bonds_that_tie_it_to_the_surface_Å": {"Hf55": [1.94, 2.07, 2.12, 2.16, 2.2]}, "bader_charges_e": {"Hf55": 2.83}, "gap_eV": {"r²SCAN+rVV10": 4.42, "HSE06-D3(BJ)": 5.53}, "band_edges_from_the_vacuum_eV": {"r²SCAN+rVV10": {"highest_filled": -7.47, "lowest_empty": -3.05}, "HSE06-D3(BJ)": {"highest_filled": -8.19, "lowest_empty": -2.66}}, "dipole_e_Å": -0.63, "positions_Å": "Hf55 4.42 5.08 17.03; F72 5.22 3.18 17.17; O81 6.02 6.02 16.47; F94 3.00 6.65 17.15; F95 2.74 3.65 16.98; F96 3.51 5.46 15.11; F97 4.49 5.29 18.90"}, {"state": "the surface with 3 acac on its Hf atom and 3 F fewer", "formula": "Hf₂₈C₁₅H₂₇O₆₁F₅", "other_starts_relaxed_by_dft_lie_higher_by_eV": [0.49, 0.58, 0.98], "bonded_neighbours_Å": {"Hf55": "O81 1.98, O115 2.06, O51 2.13, O95 2.15, O129 2.20, O101 2.40, F94 2.04"}, "bonds_that_tie_it_to_the_surface_Å": {"Hf55": [1.98, 2.04, 2.13]}, "ligands'_bonds_to_metal_atoms_Å": ["acac: O95–Hf55 2.15, O101–Hf55 2.40, O101–Hf84 2.26", "acac: O109–Hf79 2.12, O115–Hf55 2.06", "acac: O123–Hf74 2.16, O129–Hf55 2.20, O129–Hf74 2.40"], "rise_from_its_starting_place_Å": -0.19, "bader_charges_e": {"Hf55": 2.78, "O95": -1.26, "O101": -1.29, "O109": -1.27, "O115": -1.27, "O123": -1.25, "O129": -1.29, "sum over the ligands": -2.07}, "gap_eV": {"r²SCAN+rVV10": 2.77, "HSE06-D3(BJ)": 3.82}, "dipole_e_Å": 0.98}, {"state": "the surface with 4 acac on its Hf atom and 4 F fewer", "formula": "Hf₂₈C₂₀H₃₄O₆₃F₄", "other_starts_relaxed_by_dft_lie_higher_by_eV": [0.47, 0.47, 0.52], "bonded_neighbours_Å": {"Hf55": "O80 1.96, O122 2.06, O51 2.15, O136 2.19, O114 2.32, O100 2.36, F70 2.04"}, "bonds_that_tie_it_to_the_surface_Å": {"Hf55": [1.96, 2.04, 2.15]}, "ligands'_bonds_to_metal_atoms_Å": ["acac: O94–Hf83 2.27, O100–Hf55 2.36, O100–Hf83 2.24", "acac: O108–Hf71 2.07, O114–Hf55 2.32", "acac: O122–Hf55 2.06, O128–Hf78 2.13", "acac: O136–Hf55 2.19, O136–Hf73 2.46, O142–Hf73 2.20"], "rise_from_its_starting_place_Å": -0.12, "bader_charges_e": {"Hf55": 2.79, "O94": -1.22, "O100": -1.29, "O108": -1.28, "O114": -1.27, "O122": -1.28, "O128": -1.27, "O136": -1.29, "O142": -1.25, "sum over the ligands": -2.88}, "gap_eV": {"r²SCAN+rVV10": 2.63, "HSE06-D3(BJ)": 3.68}, "band_edges_from_the_vacuum_eV": {"r²SCAN+rVV10": {"highest_filled": -4.5, "lowest_empty": -1.87}, "HSE06-D3(BJ)": {"highest_filled": -5.15, "lowest_empty": -1.47}}, "dipole_e_Å": 1.24, "positions_Å": "O51 3.67 2.84 16.10; Hf55 4.29 4.74 16.92; F70 5.78 5.69 15.91; Hf71 7.51 6.65 15.28; Hf73 4.90 1.25 16.24; Hf78 1.79 3.27 15.24; O80 3.16 5.15 15.36; Hf83 1.81 6.82 15.56; O94 0.76 6.61 17.56; C95 1.05 6.88 18.74; C96 0.08 6.47 19.81; C97 2.26 7.53 19.11; C98 3.34 7.60 18.27; C99 4.48 8.48 18.57; O100 3.39 6.91 17.14; H101 0.08 7.15 20.66; H102 0.39 5.48 20.18; H103 -0.93 6.37 19.40; H104 2.33 8.00 20.08; H105 4.74 8.45 19.63; H106 4.18 9.51 18.33; H107 5.34 8.23 17.96; O108 7.26 7.25 17.25; C109 7.74 7.58 18.39; C110 8.79 8.64 18.43; C111 7.27 6.97 19.55; C112 6.22 6.03 19.64; C113 5.97 5.50 21.04; O114 5.48 5.60 18.71; H115 9.63 8.35 17.79; H116 9.15 8.82 19.44; H117 8.38 9.57 18.03; H118 7.75 7.25 20.47; H119 4.98 5.79 21.37; H120 6.71 5.86 21.75; H121 6.01 4.41 21.02; O122 2.88 4.27 18.35; C123 2.51 3.53 19.34; C124 3.10 3.88 20.67; C125 1.66 2.44 19.26; C126 0.94 2.01 18.12; C127 0.21 0.71 18.16; O128 0.87 2.71 17.08; H129 2.60 3.36 21.49; H130 3.04 4.96 20.81; H131 4.15 3.61 20.67; H132 1.54 1.87 20.17; H133 0.70 0.04 17.44; H134 -0.82 0.84 17.81; H135 0.23 0.26 19.15; O136 5.82 3.23 17.35; C137 6.78 3.10 18.23; C138 8.03 3.87 18.01; C139 6.64 2.23 19.29; C140 5.62 1.27 19.37; C141 5.47 0.47 20.63; O142 4.83 0.98 18.42; H143 8.68 3.85 18.89; H144 7.82 4.89 17.71; H145 8.55 3.37 17.18; H146 7.41 2.22 20.05; H147 4.42 0.21 20.77; H148 5.85 1.00 21.50; H149 6.03 -0.46 20.52"}, {"state": "Hacac", "formula": "C₅H₈O₂", "bonded_neighbours_Å": {"H1": "O8 1.03"}, "bader_charges_e": {"H1": 0.65, "O8": -1.2}}, {"state": "HF", "formula": "HF", "bonded_neighbours_Å": {"H1": "F2 0.92"}, "bader_charges_e": {"H1": 0.72, "F2": -0.72}}, {"state": "the surface without its Hf atom and 4 F", "formula": "Hf₂₇H₆O₅₅F₄", "other_starts_relaxed_by_dft_lie_higher_by_eV": [0.21, 0.35, 0.42], "bonded_neighbours_Å": {"F92": "Hf82 1.91", "Hf82": "F92 1.91, O81 1.96, O67 1.99, O76 2.11, O54 2.18", "Hf77": "O23 2.00, O51 2.01, O73 2.07, O76 2.15, O53 2.24, O64 2.26", "Hf72": "O23 1.98, O57 1.99, O51 2.07, O65 2.08, F80 2.23, F75 2.34", "Hf70": "F69 1.89, O55 2.01, O78 2.05, O60 2.07, O66 2.11", "Hf24": "O44 2.00, O64 2.01, O25 2.02, O51 2.08, O10 2.11, O79 2.23", "O79": "Hf48 1.99, Hf38 2.20, Hf24 2.23", "Hf38": "O34 1.99, O29 2.05, O10 2.09, O55 2.13, O79 2.20, O83 2.29, O44 2.34"}, "gap_eV": {"r²SCAN+rVV10": 4.35, "HSE06-D3(BJ)": 5.45}, "dipole_e_Å": -0.44, "positions_Å": "Hf24 4.00 3.95 12.77; Hf38 6.21 5.76 11.69; Hf70 7.59 6.55 15.21; Hf72 4.60 1.57 15.97; Hf77 2.01 3.12 15.26; O79 4.14 6.14 12.36; Hf82 1.89 7.03 15.51; F92 3.17 6.84 16.91"}, {"state": "Hf(acac)₄", "formula": "HfC₂₀H₂₈O₈", "other_starts_relaxed_by_dft_lie_higher_by_eV": [0.0], "bonded_neighbours_Å": {"Hf1": "8 O at 2.15 to 2.19"}, "bader_charges_e": {"Hf1": 2.81, "O2": -1.24, "O8": -1.24, "O16": -1.24, "O22": -1.24, "O30": -1.24, "O36": -1.24, "O44": -1.24, "O50": -1.24}, "homo_lumo_gap_eV": {"r²SCAN+rVV10": 3.56, "HSE06-D3(BJ)": 4.37}, "positions_Å": "Hf1 10.89 11.56 10.70; O2 10.85 9.41 10.53; C3 11.74 8.51 10.58; C4 11.23 7.12 10.84; C5 13.10 8.73 10.40; C6 13.60 9.99 10.04; C7 15.05 10.17 9.71; O8 12.89 11.04 9.97; H9 10.46 6.87 10.10; H10 10.74 7.10 11.82; H11 12.02 6.37 10.81; H12 13.78 7.89 10.43; H13 15.14 10.59 8.70; H14 15.61 9.23 9.76; H15 15.49 10.90 10.40; O16 9.60 13.33 10.81; C17 8.40 13.51 11.17; C18 7.79 14.83 10.76; C19 7.65 12.59 11.91; C20 8.23 11.42 12.42; C21 7.43 10.52 13.31; O22 9.42 11.06 12.20; H23 8.41 15.64 11.14; H24 6.77 14.94 11.11; H25 7.81 14.89 9.67; H26 6.64 12.84 12.17; H27 7.35 9.54 12.83; H28 6.43 10.90 13.51; H29 7.96 10.38 14.25; O30 11.94 10.87 12.50; C31 13.03 11.21 13.06; C32 13.56 10.25 14.09; C33 13.72 12.39 12.77; C34 13.19 13.36 11.93; C35 13.90 14.67 11.74; O36 12.10 13.24 11.29; H37 12.80 10.09 14.85; H38 14.48 10.60 14.55; H39 13.73 9.28 13.61; H40 14.64 12.60 13.30; H41 13.21 15.49 11.98; H42 14.17 14.78 10.69; H43 14.79 14.75 12.35; O44 11.18 12.52 8.80; C45 10.40 12.93 7.89; C46 11.00 13.92 6.93; C47 9.08 12.51 7.74; C48 8.53 11.51 8.55; C49 7.15 10.99 8.26; O50 9.13 10.99 9.53; H51 11.30 14.81 7.49; H52 10.31 14.20 6.14; H53 11.91 13.50 6.50; H54 8.50 12.90 6.91; H55 6.69 11.46 7.39; H56 6.52 11.15 9.14; H57 7.21 9.91 8.11"}, {"state": "HfF₄", "formula": "HfF₄", "bonded_neighbours_Å": {"Hf1": "F5 1.89, F2 1.89, F4 1.89, F3 1.89"}, "bader_charges_e": {"Hf1": 2.78, "F5": -0.69}}, {"state": "Sn(acac)₂", "formula": "SnC₁₀H₁₄O₄", "bonded_neighbours_Å": {"Sn1": "O8 2.15, O22 2.15, O2 2.26, O16 2.26"}, "bader_charges_e": {"Sn1": 1.45, "O22": -1.25}}, {"state": "SnF(acac)", "formula": "SnC₅H₇O₂F", "bonded_neighbours_Å": {"Sn1": "F2 1.96, O9 2.13, O3 2.13"}, "bader_charges_e": {"Sn1": 1.44, "F2": -0.76, "O9": -1.25}}]}, "notes_on_the_results": {"doubts": ["In the surface with 3 acac on its Hf atom and 3 F fewer the ligands come within 2.5 Å of their periodic images, so its energy is that of a crowded layer.", "In the surface with 4 acac on its Hf atom and 4 F fewer the ligands come within 2.3 Å of their periodic images, so its energy is that of a crowded layer."]}, "run_times": ["r²SCAN+rVV10 relaxation in our DFT code, with the learned potential PET-MAD choosing the steps, 20 runs (92 to 149 atoms): 44 to 247 s each on 16 vCPUs (AMD EPYC, AMD EPYC 9755, Intel Xeon).", "r²SCAN+rVV10 single point in our DFT code, with a search for lower electronic states, 20 runs (92 to 149 atoms): 86 to 486 s each on 16 vCPUs (AMD EPYC, AMD EPYC 9755, Intel Xeon).", "search for low forms with the learned potential PET-MAD and D3(BJ), 10 runs (92 to 149 atoms): 970 to 6,394 s each on 16 vCPUs (AMD EPYC, Intel Xeon).", "search for low forms with the learned potential PET-MAD and D3(BJ), 2 runs (92 to 97 atoms): 1,340 to 1,864 s each on 32 vCPUs (AMD EPYC, Intel Xeon).", "rev-vdW-DF2 single point in our DFT code, with a search for lower electronic states, 5 runs (92 to 149 atoms): 72 to 153 s each on 16 vCPUs (AMD EPYC, AMD EPYC 9755, Intel Xeon 6975P-C).", "RPBE single point in our DFT code, with a search for lower electronic states, 5 runs (92 to 149 atoms): 41 to 114 s each on 16 vCPUs (AMD EPYC, AMD EPYC 9755, Intel Xeon, Intel Xeon 6975P-C).", "HSE06-D3(BJ) single point in our DFT code, with a search for lower electronic states, 2 runs (97 to 136 atoms): 20 to 22 s each on one H100.", "ωB97M-V single point in our DFT code, with a search for lower electronic states, 2 runs (97 to 136 atoms): 49 to 52 s each on one H100.", "HSE06-D3(BJ) single point in our DFT code, with a search for lower electronic states, 2 runs (92 to 149 atoms): 20 to 21 s each on one H200.", "ωB97M-V single point in our DFT code, with a search for lower electronic states, 2 runs (92 to 149 atoms): 46 s each on one H200.", "search for a molecule's low forms with the learned potential OrbMol-v2, 6 runs (2 to 57 atoms): 16 to 932 s each on 8 vCPUs (AMD EPYC, Intel Xeon).", "r²SCAN+rVV10 relaxation of a molecule in our DFT code, with the learned potential OrbMol-v2 choosing the steps, 7 runs (2 to 57 atoms): 12 to 823 s each on 16 vCPUs (AMD EPYC).", "r²SCAN+rVV10 single point of a molecule in our DFT code, with a search for lower electronic states, 4 runs (2 to 16 atoms): 32 to 57 s each on 8 vCPUs (AMD EPYC).", "rev-vdW-DF2 single point of a molecule in our DFT code, with a search for lower electronic states, 4 runs (2 to 16 atoms): 18 to 34 s each on 8 vCPUs (AMD EPYC).", "RPBE single point of a molecule in our DFT code, with a search for lower electronic states, 4 runs (2 to 16 atoms): 9 to 20 s each on 8 vCPUs (AMD EPYC).", "HSE06-D3(BJ) single point of a molecule in our DFT code, with a search for lower electronic states, 5 runs (5 to 57 atoms): 11 to 19 s each on one H200.", "ωB97M-V single point of a molecule in our DFT code, with a search for lower electronic states, 4 runs (15 to 57 atoms): 21 to 52 s each on one H200.", "HSE06-D3(BJ) single point of a molecule in our DFT code, with a search for lower electronic states (2 atoms): 19 s on 8 vCPUs (AMD EPYC).", "ωB97M-V single point of a molecule in our DFT code, with a search for lower electronic states (2 atoms): 66 s on 8 vCPUs (AMD EPYC).", "r²SCAN+rVV10 single point of a molecule in our DFT code, with a search for lower electronic states, 3 runs (29 to 57 atoms): 47 to 133 s each on 16 vCPUs (AMD EPYC).", "rev-vdW-DF2 single point of a molecule in our DFT code, with a search for lower electronic states, 2 runs (29 to 57 atoms): 32 to 49 s each on 16 vCPUs (AMD EPYC).", "RPBE single point of a molecule in our DFT code, with a search for lower electronic states, 2 runs (29 to 57 atoms): 17 to 44 s each on 16 vCPUs (AMD EPYC).", "ωB97M-V single point of a molecule in our DFT code, with a search for lower electronic states (5 atoms): 17 s on one H100.", "HSE06-D3(BJ) single point in our DFT code, with a search for lower electronic states (92 atoms): 822 s on 16 vCPUs (AMD EPYC 9755).", "ωB97M-V single point in our DFT code, with a search for lower electronic states (92 atoms): 2,588 s on 16 vCPUs (AMD EPYC)."]}